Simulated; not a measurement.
{"step": "Al(N(CH3)2)* → Al* + N(CH3)2*", "face": "Al₃Ti(110)", "about": "Part of a network of reactions for the thermal atomic layer deposition of Al3Ti on itself. The slab was cut from the crystal at rev-vdW-DF2's lattice (a = 3.833, c = 8.610 Å), and is 8.1 Å thick, with its lowest 57% of atoms held and Al outermost. In rev-vdW-DF2 it had the lowest surface energy of 23 endings of 9 low-index faces that aren't polar, each in its smallest cell, at chemical potentials midway between those of the film's equilibria with its two neighbouring solids. In rev-vdW-DF2's tests of this slab with Cl, CO and an adatom, a finer k-mesh than the energies' moved an energy of adsorption by up to 0.03 eV (1.9%), a wider cell (where the site was the same) by 0.007 eV (0.5%), and more held layers by 0.07 eV (4.5%), where the percentages are of those energies' mean size.", "method": "Plane-wave PAW DFT in our DFT code. rev-vdW-DF2 made the structures and vibrations, from starts that learned potentials proposed, and r²SCAN+rVV10, optB88-vdW and RPBE are single points on those structures. optB88-vdW is close kin to rev-vdW-DF2, so their agreement shows little, and RPBE has no dispersion, so it binds large fragments too weakly. A star marks what is adsorbed. Each fragment is alone in its cell on a clean face, where a film that grows is crowded and rough. Energies are electronic, with no zero-point energy unless they say so. The slab is Al66Ti18, with its lowest 48 atoms held, in a cell of 1.40 nm² by 25 Å, with a dipole correction. Its k-mesh is 2×2 shifted for structures and 3×3 shifted for energies, which are extrapolated from a Gaussian smearing of 0.2 eV. Each energy had a search for lower electronic states. rev-vdW-DF2's also tested for a magnet, and the other methods have spin only where it found one. Wavenumbers are with the slab held still, so by the reduced mass the stretch of a bond to one of its atoms is too low, by up to about half where that atom is much the lighter. Reactants and products are each at their lowest found, and apart, from runs that aren't among those timed here. Atoms count as bonded within 1.22 times the sum of their covalent radii plus 0.1 Å, and hollows of different stacking aren't told apart.", "search": "The learned potential PET-MAD began 18 scans and 40 guesses with the bonds half made, and refined the lowest, which it also tried at 24 other places. Another learned potential climbed from 32 copies of the lowest tops. DFT tried 2 of the lowest paths, and a lower one may exist. Moves between sites and conformers are taken to be faster than the step. One calculator jumped between all these structures, which is the likely cause of any warning on its trajectory's energy.", "known_errors": ["Against 15 barriers of small molecules on Ru, Rh, Ir and NiAl, derived from measurements (three are those of functionals that match molecular beams, one of them RPBE), the mean absolute error was 0.41 eV (46% of the mean size) in rev-vdW-DF2, 0.50 (55%) in r²SCAN+rVV10, 0.35 (39%) in optB88-vdW and 0.16 (18%) in RPBE. On average rev-vdW-DF2 put the 7 from the gas 0.56 eV (77%) too low, the 5 splittings on the surface 0.29 eV (31%) too low and the 3 recombinations 0.28 eV (22%) too high. In rev-vdW-DF2, 29 differences between them of over 0.2 eV (0.87 on average) were 58% off, and 86% had the right sign. So rev-vdW-DF2 missed our pass mark (0.2 eV and 25%, with differences under 50% off and 85% right in sign). RPBE met it. Trends between faces are barely tested. No measured case had a halogen, a precursor or a large ligand, or was on Mo or a silicide.", "In all 26 whole reactions that were checked against tabulated enthalpies (of metal halides, carbonyls and RuO₄), all four methods put the way from the gaseous precursor to the film too far uphill, by a mean 1.6 to 1.9 eV a molecule (47% to 57% of the mean size). Their spread doesn't show this error, and how it's shared among the steps is unknown.", "A random 162 steps were searched again on PET-MAD alone, about three times as hard and from another seed. In rev-vdW-DF2 its top was over 0.1 eV lower (about 14% of a typical barrier) in 24, and that much higher in 11. Only 10 of the lower ones were converged saddles that lead to the products, and those were at most 0.5 eV lower.", "As a test of the program alone, VASP made r²SCAN+rVV10 single points on the same structures for 1099 steps of smaller fragments without spin. Its barriers differed from our DFT code's by a mean 0.004 eV (0.6% of their mean size), and by at most 0.03."], "outcome": "The top is a saddle that was converged on DFT's forces, with a negative curvature along its mode. DFT relaxations from its two sides gave the structures before and after it. Those could stop at 0.05 eV/Å, so either may be a shelf and no true minimum.", "top_above_the_reactants_eV": {"rev-vdW-DF2": 0.66, "r²SCAN+rVV10": 0.79, "optB88-vdW": 0.63, "RPBE": 0.54, "range": "0.25 eV, 38% of their mean size (0.16 eV without RPBE)"}, "reaction_energy_eV": {"rev-vdW-DF2": -0.17, "r²SCAN+rVV10": -0.17, "optB88-vdW": -0.19, "RPBE": -0.2, "range": "0.03 eV, 16% of their mean size (0.02 eV without RPBE)", "signs": "agree"}, "rates": {"about": "By transition-state theory, at kT/h over the highest in free energy of the top and the two sides, with no tunnelling, diffusion or count of equivalent paths. Where two fragments meet, a constant is per site, and is to be multiplied by both coverages. The adsorbate's atoms vibrate harmonically on a rigid slab, with imaginary modes and those under 50 cm⁻¹ raised to that, which understates the entropy of what is loosely bound.", "°C": [200, 300, 400], "forward": {"rev-vdW-DF2_zero_point_change_to_the_top_eV": -0.05, "rev-vdW-DF2_prefactor_over_the_top_at_300_°C_per_s": "1.9e+13", "log10_rate_constant_per_s": {"rev-vdW-DF2": [6.7, 7.9, 8.8], "r²SCAN+rVV10": [5.4, 6.8, 7.8], "optB88-vdW": [7.1, 8.2, 9.0], "RPBE": [8.0, 9.0, 9.7], "range": [2.6, 2.2, 1.9], "range_without_RPBE": [1.7, 1.4, 1.2]}}, "backward": {"rev-vdW-DF2_zero_point_change_to_the_top_eV": -0.04, "rev-vdW-DF2_prefactor_over_the_top_at_300_°C_per_s": "2.0e+13", "log10_rate_constant_per_s": {"rev-vdW-DF2": [4.9, 6.4, 7.4], "r²SCAN+rVV10": [3.5, 5.2, 6.4], "optB88-vdW": [5.0, 6.5, 7.5], "RPBE": [5.9, 7.2, 8.1], "range": [2.4, 2.0, 1.7], "range_without_RPBE": [1.5, 1.3, 1.1]}}}, "in_rev-vdW-DF2": {"apart": {"Al(N(CH3)2)*": "Al to 4 Al and 1 Ti; N to 1 Al", "Al*": "Al to 5 Al", "N(CH3)2*": "N to 2 Al"}, "along_the_path": {"before": {"eV_against_the_top_on_the_structures_mesh": -0.55, "parting_Al1–N6_Å": 1.99, "bonded": "Al to 5 Al and 1 Ti; N to 1 Al"}, "top": {"eV_against_the_top_on_the_structures_mesh": 0.0, "parting_Al1–N6_Å": 3.1, "bonded": "Al to 5 Al; N to 1 Al"}, "after": {"eV_against_the_top_on_the_structures_mesh": -0.77, "parting_Al1–N6_Å": 3.83, "bonded": "Al to 5 Al; N to 2 Al"}}, "at_the_top": {"bonds_to_the_slab_Å": {"Al1–Al(s)": [2.67, 2.76, 2.77, 2.9, 2.93], "N6–Al(s)": [1.86]}, "own_bonds_Å": {"C2–N6": 1.45, "N6–C7": 1.45}, "bader_charge_e": -0.63, "bader_charges_e": {"Al1": 0.12, "C2": 0.33, "N6": -1.35, "C7": 0.33}, "work_function_eV": {"clean": 4.3, "with_it": 4.21}, "largest_move_of_a_slab_atom_Å": 0.28, "wavenumbers_cm-1": "61i 65 76 106 117 180 192 216 234 261 288 492 936 1040 1061 1105 1145 1223 1383 1404 1412 1423 1435 1454 2846 2851 2879 2889 2967 2974", "structure_Å": "Al1 0.00 0.00 1.33; C2 -2.87 -1.54 2.90; H3 -3.32 -0.74 2.30; H4 -2.37 -1.07 3.77; H5 -3.68 -2.19 3.29; N6 -1.91 -2.30 2.11; C7 -1.26 -3.32 2.91; H8 -0.78 -2.89 3.81; H9 -1.98 -4.09 3.26; H10 -0.48 -3.84 2.32; Al(s) -0.26 -0.03 -1.32; Al(s) -1.58 2.08 0.07; Al(s) 1.09 -2.18 0.01; Al(s) 1.11 2.16 0.02; Al(s) -1.63 -2.19 0.27"}}, "run_times": ["a search for a fragment's poses with the learned potential PET-MAD (94 atoms): 828 s on 16 vCPUs (Intel Xeon).", "a search for a step's saddles with the learned potential PET-MAD (94 atoms): 643 s on 16 vCPUs (AMD EPYC).", "rev-vdW-DF2 search for a saddle and its ends in our DFT code, with the learned potential PET-MAD choosing the steps (94 atoms): 496 s on 16 vCPUs (AMD EPYC).", "rev-vdW-DF2 relaxation of a slab in our DFT code (84 atoms): 22 s on 16 vCPUs (AMD EPYC).", "rev-vdW-DF2 single point on a slab in our DFT code, with a search for lower electronic states, 3 runs (84 to 94 atoms): 16 to 708 s each on 16 vCPUs (AMD EPYC, Intel Xeon).", "r²SCAN+rVV10 single point on a slab in our DFT code, with a search for lower electronic states, 2 runs (84 to 94 atoms): 87 to 319 s each on 16 vCPUs (AMD EPYC, Intel Xeon).", "optB88-vdW single point on a slab in our DFT code, with a search for lower electronic states, 2 runs (84 to 94 atoms): 23 to 134 s each on 16 vCPUs (AMD EPYC, Intel Xeon).", "RPBE single point on a slab in our DFT code, with a search for lower electronic states, 2 runs (84 to 94 atoms): 21 to 32 s each on 16 vCPUs (AMD EPYC).", "searches for saddles and their ends with a learned potential, and not DFT (94 atoms): 48 s on one shared H100.", "rev-vdW-DF2 force constants of an adsorbate by finite differences in our DFT code, 2 runs (94 atoms): 342 to 381 s each on 16 vCPUs (AMD EPYC)."]}